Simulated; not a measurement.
{"formula": "SrPd4SbAs2", "space_group": "P4/mmm", "property": "Bader charges", "method": {"name": "r²SCAN, with Bader's analysis of the density", "program": "our DFT code", "known_error": "In our tests on over 100 crystals, our DFT code's and VASP's mean charges of an element differed by 0.01 e in the median, and by about 0.3 e at most, in perchlorates, where our DFT code's match a calculation with all the electrons."}, "notes": ["A Bader charge is not an oxidation state: in a salt it's usually smaller, and in an alloy it also counts how the atoms share the space.", "Our own script averages the atoms' charges, and gives any maximum of the density on a bond between two like atoms of a non-metal or metalloid to those atoms.", "Electrons between the atoms, as in an electride, count as an atom's unless the density has a maximum there.", "The values leave out spin–orbit coupling."], "structure": {"cell": {"a": 4.41, "c": 8.111}, "sites": [["Sr", "1a", 0, 0, 0], ["Pd", "4i", 0, 0.5, 0.3113], ["Sb", "1b", 0, 0, 0.5], ["As", "2h", 0.5, 0.5, 0.1562]], "relaxed_in": "r²SCAN", "starting_structure": "a calculated one from the Alexandria database"}, "values": {"mean_charges_e": {"Sr": 1.43, "Pd": -0.3, "Sb": 0.5, "As": -0.36}, "mean_basin_volumes_Å3": {"Sr": 18.0, "Pd": 19.7, "Sb": 19.2, "As": 20.9}}, "ground_state": {"method": "r²SCAN", "program": "our DFT code", "energy_above_hull_meV_per_atom": 30, "magnetic_order": "none"}, "run_times": {"this_property": ["Our DFT code, r²SCAN single point with Bader charges (8 atoms, 576 k-points): 24 s on 4 vCPUs (AMD EPYC)."]}}